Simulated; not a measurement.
{"formula": "Cu2HgSnSe2S2", "space_group": "C2", "property": "surface energy and work function", "of": {"face": "(1 1 0)", "terminations": ["Hg, with Se at 0.62 Å beneath it as cut", "S, with Cu at 0.68 Å beneath it as cut"]}, "method": {"name": "r²SCAN on a slab", "program": "dft", "known_error": "In our r²SCAN tests, work functions were 0.2 eV too low on average and up to 0.7 (37 faces of 16 crystals), and five elements' mean surface energies within 21% of measurement; compounds' are untested."}, "notes": ["The surface stress is rough: in our test on one face of a metal, it went from 0.8 to 1.9 N/m with the mesh and the thickness.", "The cut breaks 5.5 Hg–S (2.59 Å), 2.8 Cu–S (2.28 Å) and 2.8 Cu–Se (2.45 Å) bonds per nm², for the two new faces together.", "The slab's two sides differ, so its energy and stress are their means, and any pair of numbers is in the order of the terminations.", "The slab is bare and stoichiometric. A learned potential (PET-OMat) chose its cut and starting positions, from which r²SCAN relaxed it, with its middle held. A reconstruction may have been missed, and no other thickness was tried.", "The values leave out spin–orbit coupling.", "The remaining notes are on the crystal's structure and ground state.", "r²SCAN puts Cu's and Ag's filled d levels too high, so such a compound's gap is typically 0.6 to 1.1 eV too narrow, and can close."], "caution": "Some of these results are doubtful; see the notes after them.", "structure": {"cell": {"a": 12.547, "b": 5.716, "c": 5.73, "beta": 116.69}, "sites": [["Cu", "4c", 0.2502, 0, 0.2793], ["Hg", "2a", 0, 0.4961, 0], ["Sn", "2b", 0, 0.0124, 0.5], ["Se", "4c", 0.1445, 0.7621, 0.8853], ["S", "4c", 0.1389, 0.2444, 0.3974]], "relaxed_in": "r²SCAN", "starting_structure": "a calculated one from the Open Quantum Materials Database", "slab": {"atoms": 24, "thickness_A": 15.3, "surface_cell": {"a": 5.73, "b": 6.89, "gamma": 114.1}}}, "values": {"mean_surface_energy_J_per_m2": 0.5, "work_function_eV": [5.42, 6.06], "mean_tensile_surface_stress_averaged_over_directions_N_per_m": 0.7, "outer_atoms_move_out_from_slab_middle_A": [{"Hg": 0.04}, {"S": -0.2}]}, "ground_state": {"method": "r²SCAN", "program": "dft", "energy_above_hull_meV_per_atom": 20, "magnetic_order": "none"}, "notes_on_the_results": {"notes": ["Relaxing moves Hg atoms by up to 2.2 Å, so the values are of a face that has rearranged, and may no longer end as it was cut.", "Another cut of this face gives 0.4 J/m², as the mean of its two sides."]}, "run_times": {"this_property": ["The learned potential PET-OMat, first guess at the structure, which DFT may not use (8 atoms): 11 s on 4 vCPUs (AMD EPYC).", "The learned potential PET-OMat, screening and relaxations of candidate slabs, 3 runs (at most 112 atoms): from 48 s (1 face) to 5.0 min (15 faces) on 16 vCPUs (AMD EPYC), summing to 6.8 min.", "r²SCAN relaxation in a fixed cell, 5 runs (cell with vacuum): from 55 s (24 atoms, 49 k-points, 5 steps) to 3.5 min (48 atoms, 24 k-points, 7 steps) on 16 vCPUs (AMD EPYC), summing to 11 min.", "r²SCAN single point, 10 runs: from 50 s (8 atoms, 1,040 k-points) to 2.9 min (48 atoms, 48 k-points, cell with vacuum) on 16 vCPUs, summing to 16 min.", "r²SCAN single point with band energies, 4 runs (cell with vacuum): from 76 s (24 atoms, 100 k-points, bands at 28 k-points) to 4.0 min (48 atoms, 48 k-points, bands at 17 k-points) on 16 vCPUs (AMD EPYC), summing to 12 min.", "Together these used 12 vCPU-hours.", "These runs were for 5 cuts of its faces together."]}}